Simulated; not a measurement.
{"formula": "Zr(SeO4)2", "space_group": "Pnma", "property": "refractive index and optical absorption", "method": {"name": "r²SCAN by independent particles, moved to HSE06's gap, without excitons, local fields, phonons or spin–orbit coupling", "program": "dft", "known_error": "In our tests on 54 crystals with direct gaps over 1.2 eV, it missed the refractive index measured below the gap by 3% on average, while Abbe numbers were about a quarter too high, and absorption near the edge was often only half the measured."}, "notes": ["The remaining notes are on the crystal's structure and ground state.", "The gap in r²SCAN is typically 20 to 30% too narrow, by our tests."], "values": {"refractive_index_at_long_wavelengths": 1.85, "electronic_permittivity": 3.42, "refractive_index_at_589_nm": 1.88, "refractive_index_at_589_nm_by_polarisation": {"along a": 1.89, "along b": 1.87, "along c": 1.88}, "birefringence_at_long_wavelengths": 0.024, "birefringence_at_589_nm": 0.024, "abbe_number": 40, "onset_of_direct_absorption_at_1_per_μm_eV": 5.62, "onset_above_band_gap_eV": 0.74, "onset_of_direct_absorption_at_10_per_μm_eV": 6.13, "direct_absorption_at_589_nm_per_μm": 0, "efficiency_of_an_ideal_solar_cell_0.5_μm_thick_by_direct_absorption_percent": 0.0}, "structure": {"cell": {"a": 8.917, "b": 5.684, "c": 11.428}, "sites": [["Zr", "4c", 0.2437, 0.25, 0.105], ["Se", "4c", 0.0005, 0.25, 0.8457], ["Se", "4c", 0.1494, 0.25, 0.4064], ["O", "4c", 0.0611, 0.25, 0.9816], ["O", "4c", 0.1238, 0.25, 0.745], ["O", "4c", 0.2752, 0.25, 0.3021], ["O", "4c", 0.4783, 0.25, 0.1464], ["O", "8d", 0.113, 0.5213, 0.168], ["O", "8d", 0.1708, 0.0129, 0.4858]], "relaxed_in": "r²SCAN", "starting_structure": "a calculated one from the Open Quantum Materials Database"}, "ground_state": {"method": "r²SCAN", "program": "dft", "energy_above_hull_meV_per_atom": 31, "magnetic_order": "none"}, "notes_on_the_results": {"notes": ["Every transition is moved up by 1.27 eV, which makes the least direct gap 4.88 eV, as in HSE06. That is also its band gap.", "The transition across r²SCAN's least direct gap, at Γ, is forbidden or nearly so: its Kane energy 2|p|²/m is under 0.01 eV. The first transition at that point whose mean Kane energy is 1 eV or more lies 1.80 eV higher.", "Direct absorption that is under 1 per μm, but can still matter in a thick piece, begins at the least direct gap of 4.88 eV.", "Some polarisation reaches 1 per μm at 5.59 eV, and at 5.68 eV all of them do, a spread of 0.09 eV. By axis, it is first reached at 5.61 eV along a, 5.59 eV along b and 5.68 eV along c.", "Up to 12 eV, the mean ε₂, smoothed by 0.1 eV, has peaks of 4.4 at 7.9 eV and 3.6 at 11.2 eV.", "The onsets share the error of HSE06's gap. In our tests on crystals other than halides to which it gave 4 to 6 eV, HSE06 missed 14 measured band gaps by 0.4 eV on average, nearly always too narrow, and 28 edges of absorption by as much, either way."]}, "run_times": {"this_property": ["HSE06 single point with band energies (44 atoms, 18 k-points, bands at 7 k-points): 38 s on 32 vCPUs (Intel Xeon).", "r²SCAN single point with independent-particle optics (44 atoms, 36 k-points, 18-point k-mesh for the optics, 330 bands, k·p interpolation between the k-points): 1.9 min on 16 vCPUs (Intel Xeon).", "r²SCAN single point with independent-particle optics (44 atoms, 36 k-points, 1 k-point for the optics, 94 empty bands): 19 s on 16 vCPUs (AMD EPYC).", "Together these used 56 vCPU-minutes."]}}